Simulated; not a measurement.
{"formula": "ScTi2Pt2In3", "space_group": "Amm2", "property": "optical response and colour of a metal", "method": {"name": "r²SCAN", "program": "dft", "known_error": "In our tests on 21 metals, its reflectance near 633 nm missed the measured one by 4 percentage points in the median, but by 19 to 28 in copper, TiN and AuAl₂, and in an earlier test by 38 in VN."}, "notes": ["The spectrum is that of independent particles, without local fields or spin–orbit coupling. The free electrons' damping isn't calculated, but taken as 0.1 eV. The transitions between bands are smeared by 0.1 eV, and their lifetimes, which would smooth peaks and dips, are left out.", "A reflectance is a flat surface's at normal incidence, and the colour is that of its mirror reflection in daylight. They and ε are means over polarisations. The film is free-standing and has that mean ε, and the sunlight is AM1.5G. The sphere is far smaller than the wavelength, and a value for a range is a mean over photon energy.", "The lowest plasmon is taken as the first energy at which ε₁ rises through zero with an ε₂ under 2, or under 5 if that zero is sharp. The strongest peak of energy loss can lie far higher. Over 8 eV ε₁ often grazes zero, so the plasmon can be many eV wide, and another zero could have counted. Its energy hasn't been tested against measurement."], "structure": {"cell": {"a": 3.211, "b": 12.78, "c": 7.333}, "sites": [["Sc", "2a", 0, 0, 0], ["Ti", "4d", 0, 0.2079, 0.3697], ["Pt", "4e", 0.5, 0.1709, 0.0827], ["In", "2b", 0.5, 0, 0.3506], ["In", "4e", 0.5, 0.1187, 0.6985]], "relaxed_in": "r²SCAN", "starting_structure": "a calculated one from the Open Quantum Materials Database"}, "values": {"unscreened_plasma_energy_of_free_electrons_eV": 3.27, "least_unscreened_plasma_energy_over_polarisations_eV": 2.03, "polarisation_of_plasmon_and_onset": "along a", "lowest_plasmon_eV": 12.94, "interband_onset_eV": null, "reflectance_percent": {"450 nm": 54, "550 nm": 58, "633 nm": 56, "650 nm": 57}, "permittivity_at_633_nm": {"ε1": 0.38, "ε2": 25}, "interband_ε2": {"0.5 eV": 48, "0.75 eV": 42, "1 eV": 44, "1.25 eV": 42, "1.5 eV": 32, "2 eV": 24, "3 eV": 14, "5 eV": 10}, "colour_CIELAB": {"L*": 80, "a*": -1, "b*": 3, "C*": 3}, "sunlight_absorbed_by_an_opaque_piece_percent": 41, "daylight_through_a_10_nm_film_percent": 19, "width_of_hyperbolic_range_eV": 0.05, "absorption_of_a_small_sphere_in_water_um2_per_um3": {"400 to 700 nm": 14, "700 to 1350 nm": 4.0}, "mean_interband_ε2_from_800_to_2500_nm": 42}, "ground_state": {"method": "r²SCAN", "program": "dft", "energy_above_hull_meV_per_atom": 14, "magnetic_order": "none"}, "notes_on_the_results": {"notes": ["The free electrons' plasma energy is 3.27 eV (4.9 along a, 2.1 along b and 2.0 along c). The plasmon is given for light polarised along a, where the crystal conducts best. That polarisation's ε₁ first rises through zero at 1.91 eV, but with an ε₂ of 17 that is too damped to count as a plasmon. The lowest zero that is sharp, or has little loss, is the plasmon at 12.94 eV.", "Up to 8 eV, the mean ε₂ of the transitions between bands has a local peak of 50 at 0.6 eV. For light polarised along a, the ε₂ of the transitions between bands is already over 1 at 0.3 eV, the lowest energy that is looked at, so no onset is given. A clear window, in which it stays under 1 just above the plasmon, is looked for only where the plasmon lies under 5 eV.", "At 633 nm, depending on the polarisation, it reflects 50% along a, 60% along b and 58% along c, a contrast of 10 points.", "The absorption of a small sphere of it in water has no strong, clear peak between 0.5 and 5 eV, but rises to 52 μm² per μm³ by 5 eV. The sphere's plasmon needs ε₁ near −3.5 and a small ε₂.", "From 0.38 eV to 0.43 eV the crystal is hyperbolic: ε₁ is negative for one polarisation and positive for another, and in both larger in size than ε₂. The loss matters least at 0.41 eV, where ε is −76 + 66i along a, 38 + 59i along b and 44 + 41i along c. Its lower end is set by the positive ε₁, and just beyond it ε is 39 + 40i along c. Its upper end is set by the negative ε₁, and just beyond it ε is −60 + 63i along a."]}, "run_times": {"this_property": ["r²SCAN single point with independent-particle optics (8 atoms, 420 k-points, 210-point k-mesh for the optics, 127 bands, k·p interpolation between the k-points): 91 s on 4 vCPUs (AMD EPYC)."]}}